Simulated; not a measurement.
{"layers_of": "N(CH3)3", "formula": "C3H9N", "series": "Only the coverage changes.", "face": "Al₃Ti(110)", "about": "Part of a network of reactions for the thermal atomic layer deposition of Al3Ti on itself. The slab was cut from the crystal at rev-vdW-DF2's lattice (a = 3.833, c = 8.610 Å), and is 8.1 Å thick, with its lowest 57% of atoms held and Al outermost. In rev-vdW-DF2 it had the lowest surface energy of 23 endings of 9 low-index faces that aren't polar, each in its smallest cell, at chemical potentials midway between those of the film's equilibria with its two neighbouring solids. In rev-vdW-DF2's tests of this slab with Cl, CO and an adatom, a finer k-mesh than the energies' moved an energy of adsorption by up to 0.03 eV (1.9%), a wider cell (where the site was the same) by 0.007 eV (0.5%), and more held layers by 0.07 eV (4.5%), where the percentages are of those energies' mean size.", "method": "Plane-wave PAW DFT in our DFT code. rev-vdW-DF2 made the structures and vibrations, from starts that learned potentials proposed, and r²SCAN+rVV10, optB88-vdW and RPBE are single points on those structures. optB88-vdW is close kin to rev-vdW-DF2, so their agreement shows little. RPBE has no dispersion, so it binds large fragments too weakly, to the slab and to each other. A star marks what is adsorbed. Energies are electronic, with no zero-point energy unless they say so. PET-MAD ran with D3 dispersion. The slab is Al66Ti18, with its lowest 48 atoms held, in a cell of 1.40 nm² by 25 Å, with a dipole correction. Its k-mesh is 2×2 shifted for structures and 3×3 shifted for energies, which are extrapolated from a Gaussian smearing of 0.2 eV. Each energy had a search for lower electronic states. rev-vdW-DF2's also tested for a magnet, and the other methods have spin only where it found one. Each layer is the lowest that was found with every copy whole and touching the slab, and with no atom of the slab over about 1.8 Å from its site. It has to repeat with the cell, so an order that doesn't fit is missed. Copies may not come within bonding distance, of about 1.25 single bonds, except by metal, Si or B atoms, or as bare P. Nothing here tests a layer against breaking up, or against a compound of the film.", "known_errors": ["Against 9 binding energies of H, O and small molecules on Ru, Rh and Ir, derived from measurements, the mean absolute error was 0.33 eV (29% of the mean size) in rev-vdW-DF2, 0.49 (43%) in r²SCAN+rVV10, 0.33 (29%) in optB88-vdW and 0.29 (25%) in RPBE. In rev-vdW-DF2, all of them were too strong. RPBE's error is mostly that of NH₃ and two alkanes, which it binds too weakly or not at all. In rev-vdW-DF2, 7 differences between them of over 0.2 eV (0.61 on average) were 25% off, and 100% had the right sign. So rev-vdW-DF2 missed our pass mark (0.2 eV and 25%, with differences under 50% off and 85% right in sign). Trends between faces are barely tested. No measured case had a halogen, a precursor or a large ligand, or was on Mo or a compound.", "Against the 7 densest layers seen in vacuum on Ru and Rh, the mean absolute error was 0.10 of a layer (17% of the mean size) in rev-vdW-DF2, 0.14 (23%) in r²SCAN+rVV10, 0.10 (17%) in optB88-vdW and 0.08 (14%) in RPBE. Ours end where one more molecule binds by under 30 kT, partly at assumed temperatures, and Cl's and Br's were 56% and 31% too dense in rev-vdW-DF2, though slow sticking may limit the measured ones. Against 2 measured falls of binding with coverage on Ru, the mean absolute error was 0.18 eV (41% of the mean size) in rev-vdW-DF2, 0.15 (34%) in r²SCAN+rVV10, 0.18 (40%) in optB88-vdW and 0.07 (16%) in RPBE. So rev-vdW-DF2 met our pass mark (20% in the layers, and 0.2 eV and 50% in the falls). No measured case was of a large ligand, or on Mo or a compound.", "For 42 random fragments and faces, a search twice as long from another seed differed by 0.010 eV a copy on average over 216 counts (4% of their mean change with coverage), and 0.24 at worst, where no atom of the slab had moved by over 0.8 Å. Where one had, it was 0.037 eV a copy on average over 69 counts (11% of their mean change with coverage), and 0.23 at worst.", "In 54 random cases with no spin in the narrower cells, VASP's r²SCAN+rVV10 gave the changes in a copy's mean energy with coverage within 0.011 eV of this program's on average (2.4% of their mean size), and 0.05 eV at worst."], "search": "At each count the learned potential PET-MAD began 80 to 96 relaxations, of ordered and random arrangements and of changes to the lowest. Another learned potential also ranked the lowest, with short anneals. DFT relaxed up to 4 of each count, and a lower one may exist.", "reaction": "N(CH3)3(g) → N(CH3)3*", "how_to_read": "A further copy's energy is the mean for those added since the row before. Structures have z from the clean slab's highest atom, and leave out H. Distances between copies leave out H.", "clean_face_in_rev-vdW-DF2": {"sides_Å": [[10.84, 0.0], [-2.71, 12.91]], "repeats_of_its_smallest_cell": 6, "work_function_eV": 4.3, "highest_atoms_Å": "Ti 2.71 0.00 -1.28; Ti 8.13 0.00 -1.28; Ti 5.42 4.30 -1.28; Ti 0.00 4.30 -1.28; Ti 2.71 8.61 -1.28; Ti 8.13 8.61 -1.28; Al 5.42 0.00 -1.10; Al 0.00 0.00 -1.10; Al 8.13 4.30 -1.10; Al 2.71 4.30 -1.10; Al 5.42 8.61 -1.10; Al 0.00 8.61 -1.10; Al 4.06 2.15 0.00; Al 9.49 2.15 0.00; Al 6.78 6.46 0.00; Al 1.36 6.46 0.00; Al 4.07 10.76 0.00; Al -1.36 10.76 0.00; Al 6.78 2.15 0.00; Al 1.35 2.15 0.00; Al -1.36 6.46 0.00; Al 4.07 6.46 0.00; Al 6.78 10.76 0.00; Al 1.36 10.76 0.00"}, "layers": [{"copies": 1, "per_nm²": 0.7, "each_further_copy_eV": {"rev-vdW-DF2": -1.04, "r²SCAN+rVV10": -1.13, "optB88-vdW": -1.1, "RPBE": -0.27, "range": "0.86 eV, 97% of their mean size (0.09 eV without RPBE)", "signs": "agree"}, "in_rev-vdW-DF2": {"copies_by_their_bonds": {"N to 1 Al": 1}, "bonds_to_the_slab_Å": {"N–Al": "2.19"}, "mean_bader_charge_e": -0.11, "work_function_eV": 3.49, "largest_move_of_a_slab_atom_Å": 0.18, "structure_Å": "C 10.65 7.35 2.85; N 9.48 6.57 2.37; C 8.26 7.21 2.89; C 9.57 5.18 2.87"}}, {"copies": 2, "per_nm²": 1.4, "each_further_copy_eV": {"rev-vdW-DF2": -0.94, "r²SCAN+rVV10": -1.0, "optB88-vdW": -1.02, "RPBE": -0.11, "range": "0.91 eV, 119% of their mean size (0.08 eV without RPBE)", "signs": "agree"}, "mean_of_all_copies_eV": {"rev-vdW-DF2": -0.99, "r²SCAN+rVV10": -1.07, "optB88-vdW": -1.06, "RPBE": -0.19}, "in_rev-vdW-DF2": {"copies_by_their_bonds": {"N to 1 Al": 2}, "bonds_to_the_slab_Å": {"N–Al": "2.22"}, "to_the_nearest_other_copy_Å": "3.95", "mean_bader_charge_e": -0.13, "work_function_eV": 2.9, "largest_move_of_a_slab_atom_Å": 0.17, "structure_Å": "C 1.34 7.69 2.89; N 1.35 6.30 2.38; C 2.56 5.60 2.86; C 0.17 5.57 2.88; C 8.00 2.94 2.87; N 6.76 2.30 2.38; C 5.61 3.08 2.87; C 6.68 0.91 2.88"}}, {"copies": 3, "per_nm²": 2.1, "each_further_copy_eV": {"rev-vdW-DF2": -0.82, "r²SCAN+rVV10": -0.85, "optB88-vdW": -0.9, "RPBE": 0.06, "range": "0.96 eV, 146% of their mean size (0.08 eV without RPBE)", "signs": "differ, but only by RPBE's"}, "mean_of_all_copies_eV": {"rev-vdW-DF2": -0.93, "r²SCAN+rVV10": -0.99, "optB88-vdW": -1.01, "RPBE": -0.11}, "in_rev-vdW-DF2": {"copies_by_their_bonds": {"N to 1 Al": 3}, "bonds_to_the_slab_Å": {"N–Al": "2.24 to 2.26"}, "to_the_nearest_other_copy_Å": "3.79 to 4.26", "mean_bader_charge_e": -0.14, "work_function_eV": 2.47, "largest_move_of_a_slab_atom_Å": 0.17, "structure_Å": "C 2.86 5.66 2.89; N 4.09 6.32 2.39; C 5.25 5.55 2.89; C 4.15 7.71 2.88; C -0.29 9.45 2.77; N -1.27 10.50 2.40; C -2.59 10.12 2.96; C -0.85 11.80 2.96; C 9.06 1.10 2.96; N 9.40 2.42 2.40; C 8.37 3.41 2.78; C 10.70 2.87 2.95"}}, {"copies": 4, "per_nm²": 2.9, "each_further_copy_eV": {"rev-vdW-DF2": -0.32, "r²SCAN+rVV10": -0.32, "optB88-vdW": -0.43, "RPBE": 0.89, "range": "1.32 eV, 269% of their mean size (0.11 eV without RPBE)", "signs": "differ, but only by RPBE's"}, "mean_of_all_copies_eV": {"rev-vdW-DF2": -0.78, "r²SCAN+rVV10": -0.83, "optB88-vdW": -0.86, "RPBE": 0.14}, "in_rev-vdW-DF2": {"copies_by_their_bonds": {"N to 1 Al": 4}, "bonds_to_the_slab_Å": {"N–Al": "2.29 to 2.45"}, "to_the_nearest_other_copy_Å": "3.23 to 3.87", "work_function_eV": 2.24, "largest_move_of_a_slab_atom_Å": 0.2, "structure_Å": "C 2.98 1.72 3.17; N 4.30 1.67 2.56; C 4.83 0.30 2.65; C 5.20 2.60 3.24; C 10.69 2.53 3.02; N 9.37 2.45 2.40; C 8.65 3.71 2.68; C 8.65 1.29 2.95; C 5.36 6.45 3.00; N 4.04 6.76 2.42; C 3.66 8.14 2.76; C 3.03 5.82 2.94; C 9.35 11.40 3.18; N 9.44 10.13 2.45; C 8.28 9.28 2.79; C 10.68 9.42 2.82"}}], "denser_layers": "With 5 copies DFT's relaxations left no such layer: a copy rose out of contact with the slab (2 starts). So the last row is where the search ended, and a real layer may saturate before or after it.", "lower_structures": ["In rev-vdW-DF2, with 4 in the cell, a start in which a copy rose out of contact with the slab ended 0.15 eV a cell lower, so that layer is at best metastable."], "whether_the_methods_agree_on_further_copies": {"margin_eV": 0.05, "on_each_member's_sign": {"agree": 2, "disagree": 2}, "on_each_pair's_order": {"agree": 6, "disagree": 0}}, "run_times": ["a search for a fragment's layers with the learned potential PET-MAD (162 atoms): 2,068 s on 16 vCPUs (AMD EPYC).", "anneals by molecular dynamics, and relaxations with a learned potential, and not DFT, 5 runs (97 to 149 atoms): 92 to 125 s each on one shared H100.", "relaxations with a learned potential, and not DFT, 5 runs (97 to 149 atoms): 1 to 8 s each on one shared H100.", "rev-vdW-DF2 relaxation of a slab in our DFT code, 19 runs (84 to 149 atoms): 22 to 402 s each on 16 vCPUs (AMD EPYC, Intel Xeon).", "rev-vdW-DF2 single point on a slab in our DFT code, with a search for lower electronic states, 6 runs (84 to 136 atoms): 16 to 324 s each on 16 vCPUs (AMD EPYC).", "r²SCAN+rVV10 single point on a slab in our DFT code, with a search for lower electronic states, 5 runs (84 to 136 atoms): 87 to 205 s each on 16 vCPUs (AMD EPYC).", "optB88-vdW single point on a slab in our DFT code, with a search for lower electronic states, 5 runs (84 to 136 atoms): 23 to 79 s each on 16 vCPUs (AMD EPYC).", "RPBE single point on a slab in our DFT code, with a search for lower electronic states, 5 runs (84 to 136 atoms): 21 to 50 s each on 16 vCPUs (AMD EPYC)."]}